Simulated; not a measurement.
{"formula": "Au3ScO6", "space_group": "P-1", "property": "point defect", "of": {"defect": "interstitial H"}, "method": {"name": "DD-RSH-CAM supercell at one k-point, with the atoms held where r²SCAN left them after a search in PBEsol, and corrected for its size", "program": "VASP 6.6.1, with our DFT code for the band gap and the permittivities, and pydefect 0.10.1 for the correction"}, "notes": ["Charges from +1 to −1 were calculated, in a supercell of 60 atoms whose images lie 9.6 Å apart. There, at one mean-value k-point, away from Γ, VASP relaxed eleven defect structures with PBEsol, and then, with r²SCAN, the best at each charge that the defect held. A relaxation stops, often at its first step in the second functional, once it is predicted to gain under 4 meV more in the first or 8 meV in the second, and that gain is counted. One that runs out of steps may have up to 50 meV left. The size correction (after Kumagai and Oba) uses a static permittivity of 9.4 to 12.9 by axis.", "Only its likeliest places were calculated, so a lower one may have been missed. Only the nearest neighbours are listed, so longer bonds may be left out.", "The remaining notes are on the crystal's structure and ground state.", "In our tests on compounds of Rh, Ir, Pd, Pt or Au with oxygen or a halogen, the gap in r²SCAN was typically 30 to 50% narrower than HSE06's, which may itself be too wide."], "structure": {"cell": {"a": 4.367, "b": 5.727, "c": 5.832, "alpha": 67.9, "beta": 87.1, "gamma": 90.82}, "sites": [["Au", "1a", 0, 0, 0], ["Au", "1e", 0.5, 0.5, 0], ["Au", "1f", 0.5, 0, 0.5], ["Sc", "1g", 0, 0.5, 0.5], ["O", "2i", 0.1793, 0.1435, 0.6517], ["O", "2i", 0.2393, 0.6884, 0.154], ["O", "2i", 0.3172, 0.6549, 0.6745]], "relaxed_in": "r²SCAN", "starting_structure": "a guess, made by putting other elements into another crystal's structure, and relaxing or resizing it with learned potentials"}, "values": {"host_band_gap_eV": 3.36, "stable_charges": [1, 0], "further_charges_may_be_stable": true, "transition_levels": [{"charges": "+1/0", "above_valence_band_eV": 2.2, "below_conduction_band_eV": 1.16}]}, "ground_state": {"method": "r²SCAN", "program": "our DFT code", "energy_above_hull_meV_per_atom": 0, "magnetic_order": "none"}, "notes_on_the_results": {"notes": ["VASP then ran DD-RSH-CAM on two of the defect's structures and on the perfect cell, with the atoms held. Those are the states that were stable in r²SCAN or might become so, and the hybrid hasn't tested any other charge. The valence-band top is the perfect cell's highest level, moved by r²SCAN's step from its k-point to the true top, and the gap of 3.4 eV is DD-RSH-CAM's by our DFT code. These values leave out spin–orbit coupling, which narrows the ground state's gap by 0.02 eV. DD-RSH-CAM's share of exact exchange falls from 100% at short range to 15% at long range, which is the inverse of the crystal's electronic permittivity, and is half way between at 0.3 Å. Where a band edge is made of d levels whose shell isn't full, DD-RSH-CAM's gap can be far too wide: by 1 to 3 eV in the monoxides from MnO to NiO (Liu et al., 2020, J. Phys.: Condens. Matter 32, 015502). In our tests it is 0.7 eV too wide in TiO₂, whose shell is empty, and in LiCoO₂, whose cobalt has no moment, it is 6.5 eV where HSE06 gives 4.2.", "As the Fermi level rises through the gap, the defect's charge goes from +1 to 0. (+1/0) lies 2.20 eV above the valence-band top and 1.16 eV below the conduction-band bottom. No negative state was found to be stable in the gap (but no starting structure put a second electron into the first one's distortion).", "Counting from the valence-band top, the study from r²SCAN's energies, in HSE06's gap of 2.5 eV, has (+1/0) at 1.71 eV. That puts (+1/0) 0.83 eV below HSE06's conduction-band bottom. That study's energy at a charge of 0 isn't plain r²SCAN's, whose self-interaction tends to spread a carrier. The trapped electron's energy is taken from its orbital, as calculated in the same structure without that carrier. Not all of that study's levels are settled.", "At a charge of +1, it has 1 O at 1.06 Å. At a charge of 0, with one unpaired electron and 50% of the atoms' spin on one Au, it has 1 O at 1.03 Å.", "With self-interaction taken out, the study in r²SCAN traps an electron 0.83 eV from the conduction-band bottom, at a charge of 0. Methods can differ by half an eV or more on such a carrier, even on one structure."], "on_the_method": {"known_error": "This sort of defect wasn't checked systematically, but donors' levels deeper than 0.1 eV were 0.4 eV from measured ones on average, and anion vacancies' 0.2 eV."}}, "run_times": {"this_property": ["Our DFT code, r²SCAN DFPT permittivity and Born charges with their ground state (10 atoms, 180 k-points, further k-points of its own for the field's response): 34 s on 16 vCPUs (AMD EPYC).", "Our DFT code, RPA@r²SCAN dielectric matrix at one q-point with its ground state (10 atoms, 4 k-points, 1,211 empty bands, 150 eV screening cutoff): 16 s on 16 vCPUs (AMD EPYC).", "Our DFT code, DD-RSH-CAM single point (10 atoms, 120 k-points): 82 s on 16 vCPUs (AMD EPYC).", "Our DFT code, DD-RSH-CAM's screened stand-in single point with band energies (10 atoms, 120 k-points, bands at 4 k-points): 3.3 min on 16 vCPUs (AMD EPYC).", "Our DFT code, r²SCAN single point (10 atoms, 72 k-points): 9 s on 4 vCPUs (AMD EPYC).", "Our DFT code, HSE06 single point with band energies (10 atoms, 120 k-points, bands at 4 k-points): 76 s on 16 vCPUs (AMD EPYC).", "Our DFT code, r²SCAN single point with band energies (10 atoms, 140 k-points, bands at 4 k-points): 14 s on 4 vCPUs (AMD EPYC).", "Our DFT code, r²SCAN DFPT Γ-point phonons, permittivity and Born charges with their ground state (10 atoms, 180 k-points, further k-points of its own for the field's response): 63 s on 16 vCPUs (AMD EPYC).", "pydefect, finite-size charge corrections, 18 runs: 2 to 3 s each on 4 vCPUs, summing to 39 s.", "Its runs, timed or not, include those on the perfect crystal, and the semilocal search for the defect's structures."]}}